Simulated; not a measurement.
{"formula": "Cs2Pd3Te4", "space_group": "Fmmm", "property": "orbital make-up of the electronic states", "method": {"name": "r²SCAN+rVV10, with Löwdin's projections of the states", "program": "our DFT code", "known_error": "In our tests on 61 crystals, our DFT code and VASP agreed within 0.05 eV on a centre and 1 point on a share nine times in ten, but another choice of orbitals often changes a share by 10 to 60% of itself, and typically moves a centre by 0.1 eV, or by 0.3 for an early metal's d and 0.7 for a metal's p."}, "notes": ["Our DFT code projects the states on free atoms' orbitals, made orthogonal by Löwdin's method, and our own script averages over energy, so counts and shares are approximate.", "A shell's centre is the mean energy of the middle 80% of its filled states, over all its element's atoms, and its marks are the means around their 10% and 90% points. Its count includes its share of the bonds, so a formally empty shell has one too.", "Energies are from the valence-band top, and states are counted down to −12 eV, or −17 for Cs 5p, Te 5s and Te 5p. A shell may have gaps between its marks, so its centre is a mean and needn't be a level. Weight in a distant band can pull a mark far out, and the centre too.", "The shares of the highest filled and the lowest empty state are means over any states that are degenerate with them. Those within 0.3 eV can differ, since a flatter band nearby can outweigh that state.", "The rest of the states lies in shells that aren't named, such as most elements' outer s, or in no orbital, as between the atoms. Most metals' empty p shells aren't projected on, so their neighbours' counts and shares take in part of that weight.", "The empty d shell of Cs isn't projected on, so the other atoms' shares take in part of that weight.", "These states are calculated without spin–orbit coupling, which would split Cs 5p and Te 5p.", "The remaining notes are on the crystal's structure and ground state.", "Without spin–orbit coupling, a narrow gap in r²SCAN+rVV10 of a compound of Sb, Te, Hg or Tl can be too wide as well as too narrow."], "structure": {"cell": {"a": 6.856, "b": 11.905, "c": 14.433}, "sites": [["Cs", "8i", 0, 0, 0.3569], ["Pd", "4a", 0, 0, 0], ["Pd", "8e", 0.25, 0.25, 0], ["Te", "16m", 0, 0.1667, 0.1201]], "relaxed_in": "r²SCAN+rVV10", "starting_structure": "a calculated one, made by putting other elements into a structure from the Materials Project or the Crystallography Open Database and relaxing it with the learned potential PET-OMat"}, "values": {"filled_shells": {"Cs 5p": {"electrons_per_atom": 6.0, "centre_eV": -9.11, "lower_mark_eV": -9.4, "upper_mark_eV": -8.9}, "Pd 4d": {"electrons_per_atom": 9.3, "centre_eV": -2.74, "lower_mark_eV": -4.5, "upper_mark_eV": -1.3}, "Te 5s": {"electrons_per_atom": 1.8, "centre_eV": -11.29, "lower_mark_eV": -12.1, "upper_mark_eV": -7.8}, "Te 5p": {"electrons_per_atom": 4.5, "centre_eV": -2.69, "lower_mark_eV": -4.7, "upper_mark_eV": -0.6}}, "shares_within_0.3_eV_of_the_valence_band_top_percent": {"Te 5p": 74, "Pd 4d": 23, "the rest": 3}, "shares_within_0.3_eV_of_the_conduction_band_bottom_percent": {"Te 5p": 54, "Pd 4d": 29, "Te 5s": 6, "the rest": 11}, "shares_of_the_highest_filled_state_percent": {"Te 5p": 79, "Pd 4d": 20, "the rest": 1}, "shares_of_the_lowest_empty_state_percent": {"Te 5p": 48, "Pd 4d": 29, "Te 5s": 7, "the rest": 15}}, "ground_state": {"method": "r²SCAN+rVV10", "program": "our DFT code", "energy_above_hull_meV_per_atom": 0, "magnetic_order": "none"}, "notes_on_the_results": {"notes": ["The highest energy at which Cs 5p holds most of the states is −8.86 eV, and the next band begins 3.30 eV above that."]}, "run_times": {"this_property": ["Our DFT code, r²SCAN+rVV10 single point with density of states (9 atoms, 6×6×6 k-mesh, 10×10×10 k-mesh for the density of states): 75 s on 16 vCPUs (Intel Xeon)."]}}